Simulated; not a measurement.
{"formula": "AlOCl", "space_group": "Pmmn", "property": "a structure, formation energy and energy above competing phases from up to four learned potentials", "method": {"name": "a look by learned potentials, starting from the crystal as relaxed in r²SCAN+rVV10", "program": "UPET 0.3.1; MACE 0.3.16; ASE 3.30", "run_in": "the learned potential PET-MAD", "as_run": ["Learned potentials relaxed the crystal again, with its symmetry kept, so the structure and all values here come from their relaxations and not from DFT's. They give no moments and no gap. This is PET-MAD's structure."], "in_general": "Up to four learned potentials, and not DFT, relax the crystal, its elements and its likeliest competing phases: PET-MAD 1.6 and PET-OMATPES, which learned r²SCAN, and PET-OMat and MACE-MPA-0, which learned PBE. The first that suits it gives the values. None has dispersion or tells magnetic orders apart. For nine in ten dense, nonmagnetic crystals, volume was within 1% of r²SCAN's, and energy above competing phases within 25 meV per atom. ASE relaxes each structure, and our own scripts compare their energies. A gas is taken as a solid, with a fixed correction to r²SCAN's gas in the potentials that learned that functional.", "caveats": ["This crystal's bonds form no network in three dimensions. If its parts are held together only weakly, the volume can be far off, since the energy then changes little with the gaps between them and no potential has dispersion."]}, "notes": ["potential | learned from | space group | volume (Å³ per atom) | formation energy (eV per atom) | height above the lowest mixture (meV per atom) | height above the formula's lowest other listed structure (meV per atom)", "This crystal's bonds form no network in three dimensions. If its parts are held together only weakly, the volume can be far off, since the energy then changes little with the gaps between them and no potential has dispersion.", "Fixed settings of the potentials' relaxations of a crystal and its competing phases, unless a run says otherwise: BFGS moves the atoms and the cell together, in steps of up to 0.15 Å, until the forces are under 0.003 eV/Å or ten energies in a row lie within 0.04 meV per atom. It stops after 300 steps, or fewer in a cell of over 20 atoms, and has then settled only if its energy moved by under 2 meV per atom in the last fifth of those steps."], "values": {"volume_in_a_learned_potential_at_its_own_relaxed_structure_in_Å³_per_atom": 15.25, "formation_energy_in_a_learned_potential_at_its_own_relaxed_structures_in_eV_per_atom": -2.625, "energy_above_competing_phases_in_a_learned_potential_at_its_own_relaxed_structures_in_meV_per_atom": 6}, "structure": {"origin_choice": 2, "cell": {"a": 3.142, "b": 3.612, "c": 7.787}, "sites": [["Al", "2a", 0.25, 0.25, 0.1056], ["O", "2b", 0.25, 0.75, 0.0496], ["Cl", "2b", 0.25, 0.75, 0.6797]], "relaxed_in": "r²SCAN+rVV10", "starting_structure": "a calculated one from the Materials Project"}, "notes_on_the_results": {"notes": ["Learned potentials relaxed the crystal again, with its symmetry kept, so the structure and all values here come from their relaxations and not from DFT's. They give no moments and no gap. This is PET-MAD's structure.", "Relaxed AlOCl: space group Pmmn, 6 atoms in the primitive cell, 15.25 Å³ per atom, 2.85 g/cm³", "{\"group\": \"Pmmn\", \"origin\": 2, \"cell\": {\"a\": 3.156, \"b\": 3.63, \"c\": 7.985}, \"sites\": [[\"Al\", \"2a\", 0.25, 0.25, 0.1032], [\"O\", \"2b\", 0.25, 0.75, 0.0485], [\"Cl\", \"2b\", 0.25, 0.75, 0.6878]]}", "Neighbours: Al has 4 O (2 at 1.87 and 2 at 1.99 Å) and 2 Cl at 2.30 Å [AlO₄Cl₂ octahedron, angles 82 to 105°]. O has 4 Al (2 at 1.87 and 2 at 1.99 Å). Cl has 2 Al at 2.30 Å (87° apart). The shortest Al–Al distance is 2.92 Å.", "The strongest bonds, judged by their lengths, form layers, and the shortest contact between those is Cl–Cl at 3.84 Å.", "PET-MAD | r²SCAN | Pmmn | 15.25 | −2.625 | 6 | −5", "PET-OMATPES | r²SCAN | Pmmn | 15.17 | −2.638 | −6 | −15", "MACE-MPA-0 | PBE | Pmmn | 17.47 | −2.334 | −23 | 11", "Each potential's energies are on its own scale. It relaxed the elements too, and the listed phases that were likeliest to compete: 5 compounds of other formulas and one other structure of this formula. In PET-MAD the energy above these competing phases is 6 meV per atom, which is the height above the mixture.", "PET-OMat gave no structure, since the crystal's parts lie further apart than it can feel. Given the above, the following numbers count as no result, and can be far off. PET-OMat, which ended with a gap too wide for it to feel across, gave a volume of 16.79 Å³ per atom, a formation energy of −2.354 eV per atom, a height of −13 meV per atom above the lowest mixture and a height of 4 meV per atom above the formula's lowest other listed structure.", "In PET-MAD, PET-OMATPES and PET-OMat, the lowest mixture is 56% Al₂O₃ (from the Materials Project, space group R-3c) and 44% AlCl₃ (from the Materials Project, space group C2/m), by atoms. In MACE-MPA-0, it is 56% Al₂O₃ (from the Materials Project, space group R-3c) and 44% AlCl₃ (structure by analogy, space group P-1), by atoms. In each potential, the formula's lowest other listed structure is AlOCl (structure by analogy, space group Pca2_1).", "Relaxing the crystal took 16 steps in PET-MAD, 12 steps in PET-OMATPES (from PET-MAD's result) and 25 steps in MACE-MPA-0."]}, "run_times": {"this_calculation": ["The learned potentials MACE-MPA-0, PET-MAD, PET-OMat and PET-OMATPES, relaxation in each, 12 runs: from 16 s (1 atom) to 48 s (8 atoms) on 4 vCPUs, summing to 5.8 min."]}}